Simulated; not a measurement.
{"material": "I4/mcm Zr₂Ni(110) on Fm-3m LaMg₃(111)", "family": "joints between two conductors", "design": {"substrate": "LaMg3", "film": "Zr2Ni", "fit": 1}, "method": "One abrupt interface between two stoichiometric slabs in vacuum, at 0 K, with the film strained to the substrate. Indices are on the axes of each space group's standard setting. Each crystal was relaxed beforehand in r²SCAN+rVV10 in VASP. The learned potential PET-MAD ranked its faces and endings, and with D3 chose the arrangement, and but for magnetic metals and some other magnets set the film's thinning and inner displacements and each slab's far face, which DFT holds as they are. r²SCAN+rVV10 in our DFT code (PAW, 480 eV, dipole correction) relaxed up to 6 Å on each side of the interface, and the same atoms of each slab alone, for up to three pairs of endings. The values are those of the pair with the highest work of separation less the cost of its two cuts, which is the potential's less what the bare slabs gain in DFT.", "check_against_measurements": {"summary": "The works were compared with published values for 30 pairs. The 6 pairs of solid elements, whose values rest on estimated surface energies, were 0.27 J/m² off (root mean square), but the 24 of a metal on a carbide, nitride or boride, mostly measured as liquid drops and then raised by 28% (the median by which the solid metals' calculated surface energies exceed their liquids' measured surface tensions), were 1.3 J/m² too high on average, and their differences hardly beat predicting none (1.15 against 1.26 J/m²). The work functions of 41 faces, nearly all of elements, were 0.31 eV off, and 0.11 eV too low on average. Works between other compounds, and the distance, are unchecked. About a fifth of the library was added after this comparison: most of its magnets, ordered alloys and semimetals, every crystal of over 24 atoms, and those with Pr, Nd or a noble gas.", "properties": {"work of separation": {"bar": "missed, with an error in a change of 1.18 J/m², against a bar of 0.45 and 1.44 for predicting no change", "least_change_taken_as_resolved": "1.45 J/m²"}, "contact potential": {"bar": "missed, with an error in a change of 0.41 eV, against a bar of 0.30 and 0.82 for predicting no change", "least_change_taken_as_resolved": "0.45 eV"}}}, "warnings": ["Nothing tests how far the two crystals would react in time, or whether this interface could be grown. Other faces, endings or oxygen contents can give very different values."], "substrate": {"formula": "LaMg3", "space_group": "Fm-3m", "lattice_lengths_A": [7.47, 7.47, 7.47], "face": "(111)", "cells_in_the_ending": 1, "outer_planes_before_relaxing": "Mg, La at 1.1 Å, Mg at 2.2 Å", "on_the_relaxed_bare_face": "each element's outermost atom lies at a depth of 0.0 Å for Mg and 1.0 Å for La", "bare_work_function_eV": 3.74}, "film": {"formula": "Zr2Ni", "space_group": "I4/mcm", "lattice_lengths_A": [6.451, 6.451, 5.235], "face": "(110)", "cells_in_the_ending": 1, "outer_planes_before_relaxing": "Zr, Ni₂ at 0.8 Å, Zr at 1.6 Å", "on_the_relaxed_bare_face": "each element's outermost atom lies at a depth of 0.0 Å for Zr and 0.6 Å for Ni", "note": "The lattice lengths are the unstrained crystal's, and the bare levels the strained film's.", "bare_work_function_eV": 3.62}, "fit": "1 cell of Zr₂Ni(110) on 1 of LaMg₃(111), with [1-11] along [10-1], in 24.2 Å² and 30 atoms; the film is strained by +0.9% and +0.3% in the plane and −0.5% along its normal", "values": {"work_of_separation_J_per_m2": 3.1, "shortest_distance_across_A": 2.6, "contact_potential_eV": -0.12}, "standard_errors": {}, "definitions": {"work_of_separation_J_per_m2": "The energy to part the interface into two relaxed slabs, with the film still strained.", "shortest_distance_across_A": "The shortest distance between an atom of the substrate and one of the film.", "contact_potential_eV": "The film's work function less the substrate's, on the bare faces that join."}, "search": ["the learned potential PET-MAD, with D3's dispersion, relaxed 48 placings of 6 pairs of endings, and has a work of separation of 3.29 J/m² for this one", "LaMg₃ ends, before relaxing and in one cell of its face, in Mg, La at 1.1 Å, Mg at 2.2 Å", "Zr₂Ni ends, before relaxing and in one cell of its face, in Zr, Ni₂ at 0.8 Å, Zr at 1.6 Å"], "other_endings": ["in the same DFT with Zr₂Ni ending in Zr₂, Zr at 1.5 Å, Ni₂ at 2.3 Å, which ranks 0.35 J/m² behind: contact potential −0.23 eV and work of separation 2.76 J/m², with a bare work function of 3.51 eV for Zr₂Ni and Zr–La nearest across (its joined cell's furthest atom, of Zr, moved 0.32 Å)", "in the same DFT with LaMg₃ ending in La, Mg at 1.1 Å, Mg at 2.2 Å, which ranks 0.49 J/m² behind: contact potential +1.21 eV and work of separation 2.57 J/m², with a bare work function of 2.41 eV for LaMg₃ and Ni–La nearest across (its joined cell's furthest atom, of Mg, moved 0.65 Å)"], "bonding": "shortest distance across 2.60 Å (Ni–Mg, the film's atom first); contacts within 1.17 times their covalent radii and 0.7 Å of both atoms' shortest: Ni–Mg 8.3 per nm² at 2.60 Å, Ni–La 8.3 per nm² at 3.06 Å, Zr–Mg 16.6 per nm² at 3.12–3.34 Å, Zr–La 12.4 per nm² at 3.61–3.74 Å", "structure": {"cell_A": [[5.282, 0.0, 0.0], [-2.641, 4.574, 0.0], [0.0, 0.0, 38.4]], "symbols": "Mg Mg La Mg Mg Mg La Mg Mg Mg La Mg Zr Zr Zr Ni Ni Zr Zr Zr Zr Ni Ni Zr Zr Zr Zr Ni Ni Zr", "substrate_atoms": 12, "positions_from_the_learned_potential_A": [[0.0, 3.06, 6.91], [0.0, 0.01, 7.47], [2.64, 1.53, 8.64], [0.0, 3.06, 9.86], [0.0, 0.0, 10.84], [2.64, 1.52, 11.93], [0.0, 3.05, 13.0], [-2.64, 4.57, 14.16], [2.64, 1.52, 15.1], [-0.0, 3.05, 16.26], [2.63, 4.57, 17.51], [2.64, 1.52, 18.2], [1.48, 3.9, 31.48], [-0.99, 2.47, 31.49], [1.56, 0.89, 30.33], [2.88, 3.18, 29.4], [4.21, 0.89, 29.4], [0.24, 3.18, 28.63], [2.87, 1.64, 27.13], [0.27, 0.14, 27.13], [0.25, 3.17, 25.62], [4.21, 0.88, 24.84], [2.89, 3.17, 24.84], [1.56, 0.89, 24.07], [1.54, 3.92, 22.54], [-1.07, 2.41, 22.57], [1.53, 0.87, 21.08], [2.78, 3.16, 20.23], [4.14, 0.8, 20.23], [0.06, 3.07, 19.51]], "relaxed_positions_A": [[0.0, 3.06, 6.91], [0.0, 0.01, 7.47], [2.64, 1.53, 8.64], [0.0, 3.06, 9.86], [0.0, 0.0, 10.84], [2.64, 1.52, 11.93], [0.0, 3.05, 13.0], [-2.64, 4.57, 14.19], [2.63, 1.52, 15.15], [-0.01, 3.04, 16.29], [2.63, 4.56, 17.55], [2.62, 1.5, 18.28], [1.49, 3.91, 31.51], [-0.98, 2.48, 31.52], [1.58, 0.9, 30.36], [2.9, 3.19, 29.42], [4.22, 0.91, 29.42], [0.26, 3.19, 28.65], [2.88, 1.65, 27.16], [0.28, 0.15, 27.16], [0.26, 3.19, 25.64], [4.22, 0.9, 24.87], [2.9, 3.19, 24.87], [1.58, 0.9, 24.12], [1.55, 3.94, 22.58], [-1.05, 2.43, 22.63], [1.52, 0.87, 21.13], [2.79, 3.17, 20.27], [4.15, 0.82, 20.27], [0.07, 3.08, 19.63]], "largest_force_eV_per_A": 0.041}, "run_times": ["structure search with the learned potential PET-MAD and D3 (30 atoms): 97 s on 16 vCPUs (Intel Xeon).", "r²SCAN+rVV10 relaxation of a slab in our DFT code, 7 runs (12 to 30 atoms): 27 to 94 s each on 16 vCPUs (AMD EPYC, Intel Xeon).", "r²SCAN+rVV10 single point of a slab in our DFT code, 7 runs (12 to 30 atoms): 20 to 116 s each on 16 vCPUs (Intel Xeon)."]}